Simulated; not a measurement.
{"formula": "Au2NbVS4", "space_group": "P-6m2", "property": "altermagnetism and spin splitting", "method": {"name": "r²SCAN", "program": "dft", "known_error": "Its classing of a given order agreed with a second analysis for all 137 antiferromagnets in our tests, so it is as sure as the calculated order and structure."}, "notes": ["The values leave out spin–orbit coupling.", "The remaining notes are on the crystal's structure and ground state.", "r²SCAN can give a metal moments that are too large, or that the real one lacks, and can choose the wrong order."], "caution": "The crystal's structure or ground state is in some doubt; see the notes after the results.", "values": {"is_altermagnet": false, "largest_spin_moment_within_a_sphere_μB": 1.03}, "structure": {"cell": {"a": 3.319, "c": 15.202}, "sites": [["Au", "2g", 0, 0, 0.2549], ["Nb", "1c", "1/3", "2/3", 0], ["V", "1f", "2/3", "1/3", 0.5], ["S", "2g", 0, 0, 0.102], ["S", "2g", 0, 0, 0.4072]], "relaxed_in": "r²SCAN", "starting_structure": "a calculated one from the Open Quantum Materials Database"}, "ground_state": {"method": "r²SCAN", "program": "dft", "energy_above_hull_meV_per_atom": 3, "magnetic_order": "antiferromagnetic"}, "notes_on_the_results": {"notes": ["In the calculated order, spins are opposed in 2/3 of the V–V pairs at 3.32 Å. The real crystal's pattern can be another.", "It isn't an altermagnet, since a translation takes one spin's atoms to the other's, which makes the two spins' bands the same at every k-point. None of the orders that were searched is one.", "The remaining notes are on the crystal's structure and ground state.", "In its magnetic order, a distortion strains the crystal by up to 0.3% and shifts atoms by up to 0.03 Å, which is averaged out in the structure that is given.", "The ground state's bands, in r²SCAN, touch or overlap only slightly, and that functional can close a real gap.", "The ground state leaves out spin–orbit coupling, which would change its few states at the Fermi level."]}}